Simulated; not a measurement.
{"series": "XPS lines: interstitial H beside site 66 in a stack of Si₀.₇₅Ge₀.₂₅ on Si(001), and in stacks of the same bonding, by the lattice in the plane", "what_changes": "the lattice in the plane. The atom with the hole differs too, as each member says", "about": "These values are gathered from the members' own records, and the series may have further members that aren't given here. A pair of members is compared in the methods that have both. The methods disagree on it if two put it in opposite orders, each by more than any stated margin, and it's otherwise too close to tell if one is within that margin. Signs are counted likewise. A percentage is null where the mean size is within the margin. Agreement between methods doesn't show that they're right.", "quantities": [{"quantity": "the change that the defect makes in an atom's Si 2p binding energy, in eV, with the defect in charge −1", "methods_and_checks": ["XPS binding energies by ΔSCF in VASP 6.6.1, with plane waves to 420 eV and PAW potentials, in the screened hybrid HSE06, the meta-GGA r²SCAN and the GGA PBEsol, each self-consistent. A binding energy is the total energy with one core electron taken from one atom, less the ground state's, with the atoms held. The valence electrons relax about the hole. The hole is spherical and has no spin, and the other core electrons are frozen, so there are no multiplets, spin–orbit splittings, satellites or widths. The structures were relaxed beforehand in our DFT code's HSE06. The runs have the one k-point (¼, ¼, ¼). The electron leaves the cell, and the hole's periodic images are removed by this study's own solution of Komsa and Pasquarello's model, with the layers' calculated optical permittivities. That leaves a lone hole at its nearest interface, with the thick layer on each side going on for ever, and with any layer of under 8.5 Å between them as it is. No layer has free carriers. The defect has the lowest form that a search found near its site, from starts that were built by rule or proposed by learned potentials. It's named as it was built, and its bonds show what it became. Only a few of the added and near atoms have a hole. Most near ones were picked for a bond to an added atom or for the largest change of their potential in our DFT code, so they aren't typical. Each charge has the spin that a search for lower electronic states found in our DFT code, and keeps it with the hole. Of the charges that stayed at the defect, those given are up to three that HSE06 has lowest as the Fermi level crosses the gap of Si₀.₇₅Ge₀.₂₅, with the one at its top, and the neutral one of a bare O vacancy. None under −4 was tried, and those over +4 only for some impurities and added protons. The defect's own images are removed by that model too, with static permittivities, and its cell is lined up with the clean stack at the far atoms. Each binding energy is calculated as a difference from the same line in a gas, and put on an absolute scale by the measured Si 2p at 107.3 eV in SiH₄ (as given in Ozaki, arXiv:1607.05544, 2016). A shift uses no measured value. The valence edge of Si₀.₇₅Ge₀.₂₅ is its bulk's, at the layer's middle in the clean stack, in each functional's own bands, and a crystal's includes spin–orbit coupling. Its distance from this cell's last filled level is our DFT code's, with r²SCAN's for PBEsol. A measurement from the Fermi level is higher by that level's height over the edge. Against measurements, this study's HSE06 values (r²SCAN's at metals) were off on average by 0.32 eV (28.4%) in 55 shifts of atoms at interfaces or defects (with the right sign in 50 of the 51 of 0.3 eV or more), 0.33 eV (12.1%) in 16 shifts between layers (with the right sign in 16 of the 16 of 0.3 eV or more) and 0.42 eV (42% of a typical shift of 1 eV) in 38 lines counted from another element's or from a metal's Fermi level. Our marks are 25% with nine right signs in ten for each of the first two groups, and 0.5 eV for the third. By those, the first misses. Without GeO₂'s values, whose miss led us to change Ge's PAW file, the first group was 0.29 eV (26.6%) off, and the first misses. 49 more measured values have no calculated one. A measured peak's assignment to a bonding is itself often inferred, and some were measured on another shell, as Ga's and Ge's 3d. Of the shifts in the first two groups, Si's 36 were 0.20 eV (10.8%) off. As a test of the frozen core, HSE06's shifts between gas molecules were set against all-electron ΔSCF in PySCF: Si 2p was, on average over 5 shifts, 0.26 eV (12%) too large. Each value is one atom's, in one small model, and atoms of one bonding differ by a few tenths of an eV in a glass. The core is frozen but for the hole."], "members": [{"member": "silicon's: interstitial H, 7.8 Å into the Si₀.₇₅Ge₀.₂₅ from interface 2: Si56, 2.8 Å from the defect's centre, with bonds to four Si", "HSE06": -0.29, "r²SCAN": -0.28, "PBEsol": -0.23}, {"member": "silicon's: interstitial H, 7.8 Å into the Si₀.₇₅Ge₀.₂₅ from interface 2: Si62, bonded to the added H, with bonds to three Si, one Ge and one H", "HSE06": -0.42, "r²SCAN": -0.41, "PBEsol": -0.38}, {"member": "silicon's: interstitial H, 7.8 Å into the Si₀.₇₅Ge₀.₂₅ from interface 2: Si66, 2.4 Å from the defect's centre, with bonds to three Si and one Ge", "HSE06": -0.33, "r²SCAN": -0.33, "PBEsol": -0.28}, {"member": "the alloy's: interstitial H, 7.7 Å into the Si₀.₇₅Ge₀.₂₅ from interface 2: Si56, 2.9 Å from the defect's centre, with bonds to four Si", "HSE06": -0.29, "r²SCAN": -0.28, "PBEsol": -0.23}, {"member": "the alloy's: interstitial H, 7.7 Å into the Si₀.₇₅Ge₀.₂₅ from interface 2: Si62, bonded to the added H, with bonds to three Si, one Ge and one H", "HSE06": -0.43, "r²SCAN": -0.43, "PBEsol": -0.39}, {"member": "the alloy's: interstitial H, 7.7 Å into the Si₀.₇₅Ge₀.₂₅ from interface 2: Si66, 2.4 Å from the defect's centre, with bonds to three Si and one Ge", "HSE06": -0.33, "r²SCAN": -0.32, "PBEsol": -0.28}], "agreement": {"margin": 0.1, "all methods": {"on_each_member's_sign": {"agree": 6, "disagree": 0}, "on_each_pair's_order": {"agree": 4, "disagree": 0, "too_close_to_tell": 11}}, "r²SCAN against HSE06": {"on_each_member's_sign": {"agree": 6, "disagree": 0}, "on_each_pair's_order": {"agree": 4, "disagree": 0, "too_close_to_tell": 11}, "mean_difference": 0.00667, "mean_absolute_difference_as_percent_of_the_mean_size": 1.9, "mean_absolute_difference_in_changes_between_members_as_percent_of_their_mean_size": null}, "PBEsol against HSE06": {"on_each_member's_sign": {"agree": 6, "disagree": 0}, "on_each_pair's_order": {"agree": 4, "disagree": 0, "too_close_to_tell": 11}, "mean_difference": 0.05, "mean_absolute_difference_as_percent_of_the_mean_size": 14.4, "mean_absolute_difference_in_changes_between_members_as_percent_of_their_mean_size": null}}}, {"quantity": "the change that the defect makes in an atom's Si 2p binding energy, in eV, with the defect in charge +1", "methods_and_checks": ["XPS binding energies by ΔSCF in VASP 6.6.1, with plane waves to 420 eV and PAW potentials, in the screened hybrid HSE06, the meta-GGA r²SCAN and the GGA PBEsol, each self-consistent. A binding energy is the total energy with one core electron taken from one atom, less the ground state's, with the atoms held. The valence electrons relax about the hole. The hole is spherical and has no spin, and the other core electrons are frozen, so there are no multiplets, spin–orbit splittings, satellites or widths. The structures were relaxed beforehand in our DFT code's HSE06. The runs have the one k-point (¼, ¼, ¼). The electron leaves the cell, and the hole's periodic images are removed by this study's own solution of Komsa and Pasquarello's model, with the layers' calculated optical permittivities. That leaves a lone hole at its nearest interface, with the thick layer on each side going on for ever, and with any layer of under 8.5 Å between them as it is. No layer has free carriers. The defect has the lowest form that a search found near its site, from starts that were built by rule or proposed by learned potentials. It's named as it was built, and its bonds show what it became. Only a few of the added and near atoms have a hole. Most near ones were picked for a bond to an added atom or for the largest change of their potential in our DFT code, so they aren't typical. Each charge has the spin that a search for lower electronic states found in our DFT code, and keeps it with the hole. Of the charges that stayed at the defect, those given are up to three that HSE06 has lowest as the Fermi level crosses the gap of Si₀.₇₅Ge₀.₂₅, with the one at its top, and the neutral one of a bare O vacancy. None under −4 was tried, and those over +4 only for some impurities and added protons. The defect's own images are removed by that model too, with static permittivities, and its cell is lined up with the clean stack at the far atoms. Each binding energy is calculated as a difference from the same line in a gas, and put on an absolute scale by the measured Si 2p at 107.3 eV in SiH₄ (as given in Ozaki, arXiv:1607.05544, 2016). A shift uses no measured value. The valence edge of Si₀.₇₅Ge₀.₂₅ is its bulk's, at the layer's middle in the clean stack, in each functional's own bands, and a crystal's includes spin–orbit coupling. Its distance from this cell's last filled level is our DFT code's, with r²SCAN's for PBEsol. A measurement from the Fermi level is higher by that level's height over the edge. Against measurements, this study's HSE06 values (r²SCAN's at metals) were off on average by 0.32 eV (28.4%) in 55 shifts of atoms at interfaces or defects (with the right sign in 50 of the 51 of 0.3 eV or more), 0.33 eV (12.1%) in 16 shifts between layers (with the right sign in 16 of the 16 of 0.3 eV or more) and 0.42 eV (42% of a typical shift of 1 eV) in 38 lines counted from another element's or from a metal's Fermi level. Our marks are 25% with nine right signs in ten for each of the first two groups, and 0.5 eV for the third. By those, the first misses. Without GeO₂'s values, whose miss led us to change Ge's PAW file, the first group was 0.29 eV (26.6%) off, and the first misses. 49 more measured values have no calculated one. A measured peak's assignment to a bonding is itself often inferred, and some were measured on another shell, as Ga's and Ge's 3d. Of the shifts in the first two groups, Si's 36 were 0.20 eV (10.8%) off. As a test of the frozen core, HSE06's shifts between gas molecules were set against all-electron ΔSCF in PySCF: Si 2p was, on average over 5 shifts, 0.26 eV (12%) too large. Each value is one atom's, in one small model, and atoms of one bonding differ by a few tenths of an eV in a glass. The core is frozen but for the hole."], "members": [{"member": "silicon's: interstitial H, 8.3 Å into the Si₀.₇₅Ge₀.₂₅ from interface 1: Si62, 4.1 Å from the defect's centre, with bonds to three Si and one Ge", "HSE06": 0.28, "r²SCAN": 0.27, "PBEsol": 0.23}, {"member": "the alloy's: interstitial H, 8.2 Å into the Si₀.₇₅Ge₀.₂₅ from interface 1: Si62, 4.1 Å from the defect's centre, with bonds to three Si and one Ge", "HSE06": 0.29, "r²SCAN": 0.27, "PBEsol": 0.23}], "agreement": {"margin": 0.1, "all methods": {"on_each_member's_sign": {"agree": 2, "disagree": 0}, "on_each_pair's_order": {"agree": 0, "disagree": 0, "too_close_to_tell": 1}}, "r²SCAN against HSE06": {"on_each_member's_sign": {"agree": 2, "disagree": 0}, "on_each_pair's_order": {"agree": 0, "disagree": 0, "too_close_to_tell": 1}, "mean_difference": -0.015, "mean_absolute_difference_as_percent_of_the_mean_size": 5.3, "mean_absolute_difference_in_changes_between_members_as_percent_of_their_mean_size": null}, "PBEsol against HSE06": {"on_each_member's_sign": {"agree": 2, "disagree": 0}, "on_each_pair's_order": {"agree": 0, "disagree": 0, "too_close_to_tell": 1}, "mean_difference": -0.055, "mean_absolute_difference_as_percent_of_the_mean_size": 19.3, "mean_absolute_difference_in_changes_between_members_as_percent_of_their_mean_size": null}}}]}